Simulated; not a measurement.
{"formula": "FeCu4ZnAl2", "space_group": "P4/mmm", "property": "Bader charges", "method": {"name": "r²SCAN, with Bader's analysis of the density", "program": "our DFT code", "known_error": "In our tests on over 100 crystals, our DFT code's and VASP's mean charges of an element differed by 0.01 e in the median, and by about 0.3 e at most, in perchlorates, where our DFT code's match a calculation with all the electrons."}, "notes": ["Sites are numbered by element in the order of the structure's list, and are given only where an element's atoms differ by 0.05 e or more.", "A Bader charge is not an oxidation state: in a salt it's usually smaller, and in an alloy it also counts how the atoms share the space.", "Our own script averages the atoms' charges, and gives any maximum of the density on a bond between two like atoms of a non-metal or metalloid to those atoms.", "Electrons between the atoms, as in an electride, count as an atom's unless the density has a maximum there.", "The remaining notes are on the crystal's structure and ground state.", "r²SCAN puts the magnetic metals Cr, Fe and Co too low in energy beside many of their compounds, so one that has been made can seem unstable, most of all where that element is among its competing phases.", "r²SCAN can give a metal moments that are too large, or that the real one lacks, and can choose the wrong order."], "values": {"mean_charges_e": {"Fe": 0.26, "Cu": -0.85, "Zn": 0.09, "Al": 1.53}, "charges_of_unlike_sites_e": {"Al1": 1.51, "Al2": 1.56}, "mean_basin_volumes_Å3": {"Fe": 12.0, "Cu": 15.1, "Zn": 12.4, "Al": 7.7}}, "structure": {"cell": {"a": 4.023, "c": 6.179}, "sites": [["Fe", "1a", 0, 0, 0], ["Cu", "4i", 0, 0.5, 0.2492], ["Zn", "1d", 0.5, 0.5, 0.5], ["Al", "1b", 0, 0, 0.5], ["Al", "1c", 0.5, 0.5, 0]], "relaxed_in": "r²SCAN", "starting_structure": "a calculated one from the Open Quantum Materials Database"}, "ground_state": {"method": "r²SCAN", "program": "our DFT code", "energy_above_hull_meV_per_atom": 75, "magnetic_order": "ferromagnetic"}, "run_times": {"this_property": ["Our DFT code, r²SCAN single point with Bader charges (8 atoms, 968 k-points, spin-polarised): 93 s on 4 vCPUs (Intel Xeon)."]}}